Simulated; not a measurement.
{"formula": "La12InSi5", "space_group": "Immm", "property": "magnetic ground state among collinear orders", "method": {"name": "r²SCAN", "program": "dft", "known_error": "On metals with no moment on V to Ni or in an f shell in our tests, it told rightly whether a magnet has a net moment or is an antiferromagnet in 4 of 7, gave moments to 7 of 18 that have no magnetic order, and made weak magnets' moments several times too large. Its competing phases and elements may have used any of our builds. Put on one zero, their energies agreed within 0.13 meV per atom in nine of ten, but about one magnetic run in fifty ended in another state."}, "notes": ["The moments are spins alone, and a site's is that within a sphere whose radius is about 0.4 of its atom's shortest bond.", "A label such as La1 counts that element's sites, in the structure's order.", "The polarisation is averaged over about 0.1 eV."], "caution": "Some of these results are doubtful; see the notes after them.", "values": {"magnetic_order": "ferromagnetic", "kind_of_order_is_decided_in_this_method": false, "net_moment_μB_per_formula_unit": 1.37, "magnetisation_T": 0.029, "site_moments_μB": {"La1": 0.06, "La2": 0.04, "La3": 0.05, "In": -0.04}, "spin_polarisation_at_fermi_level_percent": 16, "list_of_orders": [{"order": "parallel spins", "energy_meV_per_magnetic_atom": 0}, {"order": "no moments", "energy_meV_per_magnetic_atom": 0.5}]}, "structure": {"cell": {"a": 9.941, "b": 10.284, "c": 10.861}, "sites": [["La", "8l", 0, 0.1991, 0.2696], ["La", "8m", 0.2928, 0, 0.1813], ["La", "8n", 0.2342, 0.3201, 0], ["In", "2a", 0, 0, 0], ["Si", "2c", 0.5, 0.5, 0], ["Si", "4h", 0, 0.3815, 0.5], ["Si", "4j", 0.5, 0, 0.39]], "relaxed_in": "r²SCAN", "starting_structure": "a calculated one from the Alexandria database"}, "ground_state": {"method": "r²SCAN", "program": "dft", "energy_above_hull_meV_per_atom": 22}, "notes_on_the_results": {"notes": ["By their coarse meshes of k-points, the list's energies can be several meV off.", "The magnetic order is undecided, since the lowest states are too close to rank with confidence. One of them has no moments, and the values are for another. DFT often gives a metal weak moments that the real one lacks, so this one's may not be real.", "No state is clearly lower than this one, of those found from seven collinear starts. The list's distances and energies, per La, are from rougher runs with fewer k-points, on the structure relaxed from parallel spins. With the full k-points, and relaxed only where that promised a gain, the best other state lies 0.2 meV per La higher. One rougher run, whose opposed spins are slight within the atomic spheres, ended 0.3 meV per La below parallel spins, and isn't counted among the other states."]}}